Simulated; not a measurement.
{"formula": "Cs2NbCl5F", "space_group": "I4mm", "property": "band gap", "method": {"name": "HSE06, without phonons or spin–orbit coupling", "program": "dft", "known_error": "In our one test on a magnet of a 4d or 5d metal HSE06's gap was about 2 eV wider than the measured one, and in 44 magnetic insulators of 3d metals it missed by 0.7 eV on average."}, "notes": ["Whether the gap is direct is judged in the zone of the magnetic cell, which is twice as large as the crystal's primitive cell and folds its bands.", "An atomic sphere holds only a third to three quarters of a 4d or 5d ion's spin.", "The remaining notes are on the crystal's structure and ground state.", "r²SCAN+rVV10 can choose the wrong magnetic order, or give one to a crystal that really has none."], "structure": {"cell": {"a": 7.325, "c": 9.816}, "sites": [["Cs", "4b", 0, 0.5, 0], ["Nb", "2a", 0, 0, 0.2503], ["Cl", "2a", 0, 0, 0.0054], ["Cl", "8c", 0.2367, 0.2367, 0.2503], ["F", "2a", 0, 0, 0.4435]], "relaxed_in": "r²SCAN+rVV10", "starting_structure": "a calculated one from the Alexandria database"}, "values": {"band_gap_eV": 2.05, "gap_type": "direct", "least_direct_gap_eV": 2.05, "sizes_of_the_largest_moments_within_atomic_spheres_μB": {"Nb": 0.42}}, "ground_state": {"method": "r²SCAN+rVV10", "program": "dft", "energy_above_hull_meV_per_atom": 2, "band_gap_eV": 0.83, "magnetic_order": "antiferromagnetic"}, "run_times": {"this_property": ["HSE06 single point with band energies (18 atoms, 16 k-points, bands at 3 k-points, spin-polarised): 71 s on 16 vCPUs (Intel Xeon)."]}}